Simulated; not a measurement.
{"formula": "Mg2RuAl", "space_group": "P4mm", "property": "orbital make-up of the electronic states", "method": {"name": "r²SCAN, with Löwdin's projections of the states", "program": "our DFT code", "known_error": "In our tests on 61 crystals, our DFT code and VASP agreed within 0.05 eV on a centre and 1 point on a share nine times in ten, but another choice of orbitals often changes a share by 10 to 60% of itself, and typically moves a centre by 0.1 eV, or by 0.3 for an early metal's d and 0.7 for a metal's p."}, "notes": ["Our DFT code projects the states on free atoms' orbitals, made orthogonal by Löwdin's method, and our own script averages over energy, so counts and shares are approximate.", "A shell's centre is the mean energy of the middle 80% of its filled states, over all its element's atoms, and its marks are the means around their 10% and 90% points. Its count includes its share of the bonds, so a formally empty shell has one too.", "Energies are from the Fermi level, and states are counted down to −12 eV, or −17 for Al 3p. A shell may have gaps between its marks, so its centre is a mean and needn't be a level. Weight in a distant band can pull a mark far out, and the centre too.", "Densities of states are of both spins, and are converged to about 5%, except beside narrow peaks and in dips. Those at the Fermi level are averaged over about 0.1 eV, so beside a steep edge they take in its tail."], "caution": "Some of these results are doubtful; see the notes after them.", "values": {"filled_shells": {"Ru 4d": {"electrons_per_atom": 7.9, "centre_eV": -1.98, "lower_mark_eV": -4.0, "upper_mark_eV": -0.7}, "Al 3p": {"electrons_per_atom": 2.6, "centre_eV": -3.21, "lower_mark_eV": -6.2, "upper_mark_eV": -0.7}}, "states_at_the_fermi_level_per_eV_per_atom": 0.32, "mean_states_per_eV_per_atom_in_ranges_from_the_fermi_level": {"−1.5 to 0 eV": 0.78, "−0.3 to 0 eV": 0.36, "0 to 0.3 eV": 0.31, "0 to 1.5 eV": 0.31}, "shares_at_the_fermi_level_percent": {"Ru 4d": 30, "Al 3p": 27, "the rest": 43}, "states_at_the_fermi_level_per_eV_per_atom_of_its_element": {"Ru 4d": 0.39, "Al 3p": 0.35}}, "structure": {"cell": {"a": 3.186, "c": 6.73}, "sites": [["Mg", "1a", 0, 0, 0], ["Mg", "1b", 0.5, 0.5, 0.3192], ["Ru", "1a", 0, 0, 0.561], ["Al", "1b", 0.5, 0.5, 0.7212]], "relaxed_in": "r²SCAN", "starting_structure": "a calculated one from the Alexandria database"}, "ground_state": {"method": "r²SCAN", "program": "our DFT code", "energy_above_hull_meV_per_atom": 87, "magnetic_order": "none"}, "notes_on_the_results": {"notes": ["Within 1.5 eV of the Fermi level the density of states, per eV and atom and averaged over about 0.1 eV, is highest (1.33) at the lower end of that range. Within 1.5 eV of the Fermi level it is lowest (0.23) at +0.45 eV.", "The rest of the states lies in shells that aren't named, such as most elements' outer s, or in no orbital, as between the atoms. At the Fermi level it is so large that the named shells are a poor description. Most metals' empty p shells aren't projected on, so their neighbours' counts and shares take in part of that weight."]}, "run_times": {"this_property": ["Our DFT code, r²SCAN single point with density of states (4 atoms, 726 k-points, 4,410-point k-mesh for the density of states): 21 s on 4 vCPUs (AMD EPYC)."]}}